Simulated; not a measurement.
{"formula": "Sr2WO5", "space_group": "Cmcm", "property": "electronic permittivity and Born charges", "method": {"name": "HSE06 perturbation theory, with the ions held, on the structure from r²SCAN", "program": "dft", "known_error": "In our tests of HSE06 on 19 crystals without moments, the electronic permittivity was typically 2% from the measured one, and at worst 35% too low."}, "notes": ["The indices and the reflectance, at normal incidence, hold well below the gap and above the vibrations, and the polarisability is by Clausius and Mossotti's relation. A single permittivity is a mean over directions, and the single index and the reflectance follow from the mean electronic permittivity. The principal indices are listed lowest first, and the birefringence is their spread.", "Tensors have x along a and y in the plane of a and b, and a Born tensor is that of the atom at its site's listed position, with a row for each direction of the field. An element's sites are numbered in the structure's order.", "The values leave out spin–orbit coupling.", "The remaining notes are on the crystal's structure and ground state.", "In a wide-gap oxide of Ti, V, Nb, Ta, Mo or W, the gap in r²SCAN is typically 0 to 15% below the measured edge of absorption, by our tests."], "caution": "Some of these results are doubtful; see the notes after them.", "values": {"electronic_permittivity": 3.5, "refractive_index": 1.87, "principal_refractive_indices": [1.809, 1.869, 1.93], "birefringence": 0.121, "reflectance_below_the_gap": 0.092, "electronic_polarisability_Å3_per_formula_unit": 14.5, "electronic_permittivity_tensor": [[3.72, 0, 0], [0, 3.27, 0], [0, 0, 3.49]], "born_charges_e": [{"site": "Sr", "mean": 2.48, "tensor": [[2.13, 0, 0], [0, 2.66, 0.03], [0, 0.04, 2.66]]}, {"site": "W", "mean": 7.69, "tensor": [[9.67, 0, 0], [0, 6.07, 0], [0, 0, 7.33]]}, {"site": "O1", "mean": -3.0, "tensor": [[-6.92, 0, 0], [0, -1.0, 0], [0, 0, -1.08]]}, {"site": "O2", "mean": -2.36, "tensor": [[-1.25, 0, 0], [0, -2.86, -1.21], [0, -1.3, -2.96]]}, {"site": "O3", "mean": -2.47, "tensor": [[-2.25, 0, 0], [0, -2.34, 1.14], [0, 1.12, -2.82]]}]}, "structure": {"cell": {"a": 3.971, "b": 12.324, "c": 10.93}, "sites": [["Sr", "8f", 0, 0.1408, 0.0697], ["W", "4c", 0, 0.8449, 0.25], ["O", "4c", 0, 0.3286, 0.25], ["O", "8f", 0, 0.0497, 0.6292], ["O", "8f", 0, 0.2647, 0.6194]], "relaxed_in": "r²SCAN", "starting_structure": "a calculated one from the Alexandria database"}, "ground_state": {"method": "r²SCAN", "program": "dft", "energy_above_hull_meV_per_atom": 161, "magnetic_order": "none"}, "notes_on_the_results": {"notes": ["The structure's stability wasn't tested in HSE06. In r²SCAN a vibration at Γ is imaginary, at 242i cm⁻¹.", "The remaining notes are on the crystal's structure and ground state.", "The crystal lies 161 meV per atom above another structure of this formula, one from our own calculations in space group C2/m.", "Another structure of this formula, one from the Materials Project in space group Pnma, lies 148 meV per atom below the crystal."]}, "run_times": {"this_property": ["HSE06 single point (16 atoms, 12 k-points): 11 s on 16 vCPUs (Intel Xeon).", "HSE06 DFPT permittivity and Born charges with their ground state (16 atoms, 12 k-points, further k-points of its own for the field's response): 81 s on 16 vCPUs (Intel Xeon).", "Together these used 25 vCPU-minutes."]}}